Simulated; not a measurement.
{"formula": "SrRhBi", "space_group": "P2_1/c", "property": "electric field gradients and quadrupole couplings", "method": {"name": "r²SCAN+rVV10", "program": "dft", "known_error": "In our tests on 74 crystals, 83 quadrupole couplings of various elements lay typically 10% from the measured ones, and within 25% four times in five, though small ones can be far off."}, "notes": ["The gradients are for atoms at rest. Vzz is the tensor's principal value of largest size. A coupling is the size of eQVzz/h, for the isotope's tabulated quadrupole moment Q (Stone, IAEA, INDC(NDS)-0833, 2021, and for Bi arXiv:2503.19488). The gradients are calculated with harder PAW data than usual, which can change the gradients at elements other than Bi by about a tenth.", "Spin–orbit coupling is left out, which can move the gradients at and beside Bi. In our tests it moved some heavy elements' by next to nothing, and Bi's in Bi₂Se₃ by over half."], "caution": "Some of these results are doubtful; see the notes after them.", "structure": {"cell": {"a": 6.777, "b": 6.818, "c": 8.454, "beta": 123.52}, "sites": [["Sr", "4e", 0.2126, 0.139, 0.4209], ["Rh", "4e", 0.3712, 0.5934, 0.321], ["Bi", "4e", 0.2522, 0.6318, 0.5682]], "relaxed_in": "r²SCAN+rVV10", "starting_structure": "a calculated one from the Alexandria database"}, "values": {"sites": {"Sr": {"Vzz_1e21_V_per_m2": 4.36, "asymmetry": 0.86, "isotope": "87Sr", "quadrupole_coupling_size_MHz": 32.2, "highest_NQR_line_MHz": 5.03}, "Rh": {"Vzz_1e21_V_per_m2": -6.48, "asymmetry": 0.84}, "Bi": {"Vzz_1e21_V_per_m2": 41.2, "asymmetry": 0.93, "Vzz_axis": "at 71° to its shortest bond (to Rh)", "isotope": "209Bi", "quadrupole_coupling_size_MHz": 421, "highest_NQR_line_MHz": 65.0}}}, "ground_state": {"method": "r²SCAN+rVV10", "program": "dft", "energy_above_hull_meV_per_atom": 62, "magnetic_order": "none"}, "notes_on_the_results": {"notes": ["By Löwdin's projections, Bi's p orbital along the axis of Vzz holds 1.06 electrons, and the two across it 1.20 each on average. These counts move charge from anions to cations, so they compare only between sites with like neighbours, and to about 0.03 electron. In our tests an imbalance of under 0.2 electron followed the gradient poorly.", "At Sr and Rh, a coarser mesh of k-points may change the gradient by up to a quarter, or by 0.04 × 10²¹ V/m² where it is small.", "Where the asymmetry is near 1, Vzz's sign and axis say little."]}, "run_times": {"this_property": ["r²SCAN+rVV10 single point with electric field gradients, 2 runs (12 atoms, 800 eV cutoff): 40 s (280 k-points) and 77 s (630 k-points) on 16 vCPUs (AMD EPYC).", "r²SCAN+rVV10 single point (12 atoms, 280 k-points): 25 s on 16 vCPUs (AMD EPYC).", "Together these used 38 vCPU-minutes."]}}